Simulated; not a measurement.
{"formula": "Ir", "space_group": "Fm-3m", "property": "sound speeds, the Debye temperature, and rough estimates of the thermal conductivity", "method": {"name": "Christoffel's equation for sound, starting from the crystal as relaxed in OFR2", "program": "VASP 6.6.1", "run_in": "OFR2", "by_quantity": ["Debye temperature, longitudinal speed of sound, transverse speed of sound: OFR2, from the elastic constants"], "in_general": "The elastic constants, from strained cells in the ground state's own method, give the speeds and the Debye temperature. Cahill's model gives the conductivity of a glass, and Slack's formula a rough one for the crystal, with no scattering calculated and the anharmonicity guessed from Poisson's ratio. In our test on 51 measured crystals, with r²SCAN's elastic constants, Slack's was typically off by a factor of 2.6, either way. The ground state's own program gives the stresses. Our own scripts fit the elastic constants to them, and apply the published formulas."}, "values": {"longitudinal_sound_speed_of_a_polycrystal_in_km/s": 5.55, "shear_sound_speed_of_a_polycrystal_in_km/s": 3.23, "Debye_mean_of_the_sound_speeds_in_km/s": 3.57, "highest_sound_speed_in_any_direction_in_km/s": 5.75, "lowest_sound_speed_in_any_direction_in_km/s": 2.89, "acoustic_impedance_of_a_polycrystal_in_MRayl": 125.8, "Debye_temperature_from_the_elastic_constants_in_K": 440, "least_lattice_thermal_conductivity_at_300_K_by_Cahill's_model_in_W/(m_K)": 1.01, "lattice_thermal_conductivity_at_300_K_by_Slack's_formula_in_W/(m_K)": null}, "structure": {"cell": {"a": 3.834}, "sites": [["Ir", "4a", 0, 0, 0]], "relaxed_in": "OFR2", "starting_structure": "a measured one from the Crystallography Open Database"}, "notes_on_the_results": {"notes": ["Sound, from the elastic constants by VASP's OFR2: in a polycrystal 5.55 km/s lengthwise and 3.23 in shear, from a bulk modulus of 384 GPa, a shear modulus of 236 GPa and a density of 22.66 g/cm³. Its acoustic impedance is 125.8 MRayl.", "The three waves' speeds in km/s are 5.30, 3.48 and 3.48 along a. Over all directions they range from 2.89 to 5.75.", "Debye temperature: 440 K, from a mean speed of 3.57 km/s, which is over the single crystal's directions and weights the slowest waves most.", "Cahill's model gives 1.01 W/(m K) at 300 K for the conductivity that its lattice would have as a glass, which is roughly the least that it could have.", "In OFR2 it is a metal, whose electrons carry and scatter heat, so Slack's estimate is left out."]}, "run_times": {"this_calculation": ["The learned potential PET-OMat, finite-difference Hessian to precondition DFT's relaxation, 2 runs (1 atom): 1 s each on 4 vCPUs (AMD EPYC).", "VASP, OFR2 relaxation in a fixed cell for the elastic constants, 2 runs (1 atom, 30×30×30 k-mesh, 1 step): 2.2 min each on 16 vCPUs (AMD EPYC).", "Together these used 71 vCPU-minutes."]}}